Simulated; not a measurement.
{"formula": "Mg3MnTe4", "space_group": "Pmn2_1", "property": "orbital make-up of the electronic states", "method": {"name": "r²SCAN+rVV10, with Löwdin's projections of the states", "program": "our DFT code", "known_error": "In our tests on 61 crystals, our DFT code and VASP agreed within 0.05 eV on a centre and 1 point on a share nine times in ten, but another choice of orbitals often changes a share by 10 to 60% of itself, and typically moves a centre by 0.1 eV, or by 0.3 for an early metal's d and 0.7 for a metal's p."}, "notes": ["Our DFT code projects the states on free atoms' orbitals, made orthogonal by Löwdin's method, and our own script averages over energy, so counts and shares are approximate.", "A shell's centre is the mean energy of the middle 80% of its filled states, over all its element's atoms, and its marks are the means around their 10% and 90% points. Its count includes its share of the bonds, so a formally empty shell has one too.", "Energies are from the valence-band top, and states are counted down to −12 eV, or −17 for Te 5s and Te 5p. A shell may have gaps between its marks, so its centre is a mean and needn't be a level. Weight in a distant band can pull a mark far out, and the centre too.", "The shares of the highest filled and the lowest empty state are means over any states that are degenerate with them. Those within 0.3 eV can differ, since a flatter band nearby can outweigh that state.", "The rest of the states lies in shells that aren't named, such as most elements' outer s, or in no orbital, as between the atoms. Most metals' empty p shells aren't projected on, so their neighbours' counts and shares take in part of that weight.", "These states are calculated without spin–orbit coupling, which would split Te 5p.", "The remaining notes are on the crystal's structure and ground state.", "Without a U, the gap in r²SCAN+rVV10 of a compound with moments on an open d shell can be several times too narrow.", "With spin–orbit coupling a gap in r²SCAN+rVV10 is usually too narrow, so it needn't be nearer the real one than the gap without.", "r²SCAN+rVV10 can choose the wrong magnetic order, or give one to a crystal that really has none."], "caution": "The crystal's structure or ground state is in some doubt; see the notes after the results.", "values": {"filled_shells": {"Mn 3d": {"electrons_per_atom": 5.3, "centre_eV": -2.72, "lower_mark_eV": -3.4, "upper_mark_eV": -0.9}, "Te 5s": {"electrons_per_atom": 1.9, "centre_eV": -10.22, "lower_mark_eV": -10.6, "upper_mark_eV": -9.5}, "Te 5p": {"electrons_per_atom": 5.3, "centre_eV": -1.75, "lower_mark_eV": -3.3, "upper_mark_eV": -0.6}}, "shares_within_0.3_eV_of_the_valence_band_top_percent": {"Te 5p": 83, "Mn 3d": 13, "the rest": 4}, "shares_within_0.3_eV_of_the_conduction_band_bottom_percent": {"Mn 3d": 76, "Te 5p": 5, "Te 5s": 1, "the rest": 19}, "shares_of_the_highest_filled_state_percent": {"Te 5p": 85, "Mn 3d": 11, "the rest": 3}, "shares_of_the_lowest_empty_state_percent": {"Mn 3d": 66, "Te 5p": 4, "the rest": 30}}, "structure": {"cell": {"a": 9.067, "b": 7.847, "c": 7.399}, "sites": [["Mg", "2a", 0, 0.1649, 0], ["Mg", "4b", 0.2496, 0.3327, 0.4995], ["Mn", "2a", 0, 0.8326, 0.4994], ["Te", "2a", 0, 0.161, 0.6224], ["Te", "2a", 0, 0.8318, 0.1298], ["Te", "4b", 0.2468, 0.6688, 0.622]], "relaxed_in": "r²SCAN+rVV10", "starting_structure": "a calculated one from the Alexandria database"}, "ground_state": {"method": "r²SCAN+rVV10", "program": "our DFT code", "energy_above_hull_meV_per_atom": 14, "magnetic_order": "antiferromagnetic"}, "notes_on_the_results": {"notes": ["The remaining notes are on the crystal's structure and ground state.", "The ground state's band edges weren't searched for again with spin–orbit coupling, so its gap with that may be too wide."]}, "run_times": {"this_property": ["Our DFT code, r²SCAN+rVV10 single point with density of states (32 atoms, 36 k-points, 200-point k-mesh for the density of states, spin-polarised): 11 min on 16 vCPUs (AMD EPYC)."]}}